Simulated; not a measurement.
{"formula": "Bi2GeO5", "space_group": "Cmc2_1", "property": "vacancy", "of": {"defect": "O vacancy", "site": ["O", "8b", 0.0959, 0.1682, 0.4065], "charge": 0}, "method": {"name": "r²SCAN supercell, relaxed in a fixed cell", "program": "dft", "known_error": "In 25 pure metals the vacancy's energy was 0.3 eV from the measured one on average and up to 1.1 eV off, and O's in twelve oxides 0.8 eV and up to 1.9; no alloy or metallic compound was checked, and of magnetic compounds only two oxides, whose O vacancies were 0.3 and 0.9 eV too high."}, "notes": ["It is in a supercell of 96 atoms that repeats every 10.8 Å.", "In the compound the chemical potential of O is at most its element's, and wherever it is lower, the vacancy costs less by as much.", "Only the neutral defect was calculated, though in a crystal with a gap a charged one may cost less.", "An element's sites are numbered in the order in which the structure lists them.", "The values leave out spin–orbit coupling.", "The remaining notes are on the crystal's structure and ground state.", "With spin–orbit coupling a gap in r²SCAN is usually too narrow, so it needn't be nearer the real one than the gap without."], "caution": "The crystal's structure or ground state is in some doubt; see the notes after the results.", "structure": {"cell": {"a": 15.722, "b": 5.519, "c": 5.401}, "sites": [["Bi", "8b", 0.1684, 0.2193, 0], ["Ge", "4a", 0, 0.3138, 0.4578], ["O", "4a", 0, 0.4163, 0.7719], ["O", "8b", 0.0959, 0.1682, 0.4065], ["O", "8b", 0.2481, 0.0146, 0.7236]], "relaxed_in": "r²SCAN", "starting_structure": "a calculated one from the Materials Project"}, "values": {"formation_energy_with_its_atom_put_in_its_element_eV": 3.13, "the_same_with_no_atom_moved_eV": 3.81, "element_as": "O₂ molecules", "change_of_net_moment_muB": 0.0}, "ground_state": {"method": "r²SCAN", "program": "dft", "energy_above_hull_meV_per_atom": 9, "magnetic_order": "none"}, "notes_on_the_results": {"notes": ["Of the sites that DFT relaxed, the cheapest is O2.", "Relaxing moves the nearest atom, Ge, by 0.22 Å inwards.", "The crystal's gap in r²SCAN is 3.01 eV, and the vacancy leaves 2.0 electrons in it, about 0.5 eV above the valence band.", "A learned potential (PET-OMat) gave DFT its first guesses, and found no other low minimum by pushing the atoms around this vacancy. Also relaxed: O3, 0.68 eV higher (its largest move is Bi's 0.31 Å, its shortest new contact is Bi–Bi at 3.23 Å and its highest filled level lies about 1.4 eV above the valence band); O1, 0.73 eV higher (its largest move is Ge's 0.41 Å and its shortest new contact is Ge–Ge at 2.70 Å).", "The remaining notes are on the crystal's structure and ground state.", "Learned potentials relaxed some other structures of this formula and put them higher, and DFT didn't calculate them, so one may still be lower.", "Without spin–orbit coupling, a wide gap in r²SCAN of an oxide of Bi is typically within about 10% of the measured edge of absorption."]}, "run_times": {"this_property": ["The learned potential PET-OMat, relaxations of a supercell with a vacancy (95 atoms, 3 defect positions): 2.3 min on 16 vCPUs (Intel Xeon).", "r²SCAN relaxation in a fixed cell, 6 runs (4 k-points): from 28 s (95 atoms, 8 steps) to 61 s (95 atoms, 10 steps) on 16 vCPUs, summing to 4.2 min.", "r²SCAN single point, 14 runs (95 atoms): from 18 s (4 k-points) to 58 s (16 k-points) on 16 vCPUs (AMD EPYC), summing to 7.9 min.", "r²SCAN single point, 2 runs (16 atoms): 9 s (24 k-points) and 15 s (96 k-points) on 4 vCPUs (AMD EPYC).", "Together these used 3.9 vCPU-hours.", "Its runs, timed or not, include those on the perfect crystal, but not any shared ones behind its element's energy."]}}